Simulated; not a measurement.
{"material": "amorphous SiO₂/largely crystalline HfO₂ with an oxide layer of 75% Sn and 25% Ga", "family": "dipole layers between amorphous silica and largely crystalline hafnia", "design": {"dopant": "Sn", "codopant": "Ga", "share": 25}, "added_cations_1e14_per_cm2": {"Ga": 1.81, "Sn": 5.44}, "method": "Learned potentials made this structure. NEP89 quenched the two films, and PET-MAD relaxed them, and then, with every mass set to 25 u, melted the middle of the stack at 5000 K, held it at 3200 K for 4.5 ps, cooled it to 1400 K in 9 ps and then to 100 K, and relaxed it. r²SCAN at 500 eV (PAW, Γ point, dipole correction) then relaxed it for up to 12 steps, towards 0.12 eV/Å. Atoms tagged 0 stayed where the potentials put them, and those tagged 2 moved as one body. The undoped stacks' and crystalline oxides' values were calculated beforehand in the DFT code, with the same PAW files. A threshold shift is the vacuum step of a blank, which is the same stack with a layer of HfO₂, less this stack's.", "check_against_measurements": "This method missed its check: for six elements, differences between mean shifts were 0.32 V off, where 0.25 was allowed and predicting no change gives 0.44. That supports a large change's direction, and not its size. The other quantities are unchecked. No measured shift was compared for Ga. No measured shift was compared for Sn.", "limits": "There is no silicon channel, gate metal or fixed charge, and the layer was put at the interface by hand. The potentials have no explicit long-range electrostatics. PET-MAD's energies favour large dipoles more than r²SCAN's do, so it probably exaggerates differences between layers. The slab's free faces can set its gap. The melt's height is fixed by an assumed volume for each oxide, which the added thickness mostly repeats.", "note": "This is one small glass. Its step scatters from glass to glass by 0.6 to 1.2 V, depending on the layer, so only the mean of many is a prediction. A state's shares are as the DFT code divides it among the atoms, and another division would give other shares.", "zero_of_the_shifts": "The blank only adds HfO₂ to HfO₂, which should shift nothing, yet its vacuum step lies 0.26 ± 0.05 V from that of the stack with no layer, for an unknown cause. So the zero of these shifts is unsure by about that much, and those from the blank were mostly more negative than the measured ones.", "threshold_shift_of_all_cells_V": {"mean": 0.114, "standard_error": 0.069, "cells": 120, "mean_from_the_stack_with_no_layer": 0.375}, "r2SCAN": {"vacuum_step_hafnia_less_silica_eV": -0.812, "slab_gap_eV": 2.943, "highest_filled_state_shares": {"O": 0.95, "Si": 0.0, "Hf": 0.05, "Ga": 0.0, "Sn": 0.0}, "lowest_empty_state_shares": {"O": 0.6, "Si": 0.02, "Hf": 0.06, "Ga": 0.03, "Sn": 0.3}, "threshold_shift_V": -0.156, "largest_force_left_eV_per_angstrom": 0.089, "dopants": {"Ga": {"effective_coordination_number": 3.93, "oxygen_bond_angstrom": 1.831, "share_of_its_oxygens_on_Si": 0.38, "share_of_its_oxygens_on_Hf": 0.38}, "Sn": {"effective_coordination_number": 5.01, "oxygen_bond_angstrom": 2.031, "share_of_its_oxygens_on_Si": 0.21, "share_of_its_oxygens_on_Hf": 0.67}}, "Si_O_Si_bridges": 44, "oxygens_on_one_Si": 8, "O_O_bonds": 0}, "structure_from_the_learned_potentials": {"cell_angstrom": [10.5, 10.5, 29.0], "elements": "O O O Si O O Si O O Si Si Si O O Si Si O Si O Si O Si Si Si O O Si O Si O O O Si Si O O Si O O Si O O Si O O O O O O O O O O Si O Si Si O O Si O O O O O O O O Si O O O O Hf Hf O O O O O O O O Hf Hf O O Hf O O O Hf O O O O Hf Hf O O O O Hf O Hf O O O Hf O Hf Hf O O O O O Hf Hf Hf O O O Hf Hf O O Hf O Hf O O O Hf O Hf O O O O Hf O Hf O Ga Sn O Ga O O O O O Sn O Sn O O O Sn O O O Sn O O Sn", "tags": "01101111001111000100001000001101110101111011110100001100111001111000101021211221222121121211111111222211122221221211122112212211122222112112221111111111111111111111111", "positions_angstrom": [[9.99, 1.163, 5.277], [6.84, 1.216, 10.787], [5.02, 8.917, 13.486], [6.334, 0.602, 7.067], [10.223, 8.165, 9.215], [7.737, 5.269, 12.339], [7.114, 3.724, 11.8], [0.472, 9.274, 11.379], [8.33, 4.993, 7.77], [7.31, 4.896, 9.034], [0.056, 1.734, 9.177], [4.256, 8.715, 9.757], [8.387, 9.566, 10.48], [0.565, 2.831, 10.222], [10.016, 8.405, 7.658], [2.273, 7.023, 6.887], [2.165, 5.665, 5.989], [7.68, 6.652, 11.36], [5.89, 4.426, 8.353], [10.462, 2.546, 6.066], [2.137, 4.033, 8.058], [7.879, 7.685, 5.844], [3.361, 6.213, 14.705], [8.198, 4.75, 6.153], [9.816, 9.944, 7.157], [5.176, 10.099, 6.515], [4.969, 8.501, 6.737], [7.59, 0.715, 6.048], [4.168, 3.552, 10.914], [7.252, 6.303, 9.847], [8.616, 7.689, 7.281], [1.951, 5.553, 14.358], [1.219, 3.824, 11.296], [9.694, 8.622, 10.66], [2.608, 6.528, 8.412], [7.682, 3.835, 10.256], [9.007, 10.452, 5.832], [0.315, 3.931, 12.58], [3.873, 4.754, 9.896], [7.812, 0.41, 9.78], [2.318, 0.512, 11.855], [3.49, 7.952, 6.292], [4.988, 7.615, 12.515], [9.127, 7.332, 11.482], [9.025, 1.391, 9.501], [4.447, 2.128, 10.19], [8.546, 9.016, 5.08], [7.526, 2.783, 13.013], [6.987, 0.029, 8.432], [0.841, 7.789, 6.936], [8.214, 6.169, 5.31], [1.482, 3.083, 5.706], [4.348, 7.684, 11.021], [5.248, 0.922, 10.952], [6.249, 7.796, 5.999], [5.566, 3.624, 6.954], [2.474, 5.148, 9.2], [6.576, 7.45, 12.166], [1.013, 0.467, 9.438], [2.477, 4.132, 6.474], [10.492, 2.224, 7.649], [5.502, 3.945, 11.749], [5.065, 10.031, 10.191], [2.695, 9.171, 9.787], [4.335, 6.384, 13.344], [5.664, 2.043, 7.267], [4.088, 3.887, 6.326], [4.992, 8.235, 8.326], [1.689, 10.133, 10.669], [6.736, 4.058, 5.906], [1.402, 5.191, 10.407], [9.41, 3.754, 5.723], [3.505, 0.409, 21.906], [1.085, 2.046, 18.437], [2.092, 5.666, 22.391], [2.283, 2.691, 14.679], [2.212, 9.229, 20.343], [8.713, 2.167, 23.871], [8.715, 9.163, 23.872], [5.017, 9.316, 16.716], [0.977, 0.416, 22.106], [6.228, 3.917, 22.106], [0.655, 9.167, 23.918], [8.935, 7.23, 19.67], [10.009, 0.415, 23.498], [8.079, 2.286, 16.459], [5.332, 3.636, 19.34], [2.093, 9.165, 22.391], [10.288, 3.392, 15.412], [8.714, 5.667, 23.873], [2.491, 0.443, 18.014], [3.392, 4.084, 19.668], [2.515, 2.169, 20.113], [10.331, 2.027, 20.064], [9.249, 6.467, 17.613], [7.596, 9.063, 16.746], [6.309, 9.294, 18.569], [9.083, 4.34, 16.545], [8.756, 7.41, 21.914], [3.463, 9.163, 23.864], [8.757, 0.411, 21.915], [0.655, 2.166, 23.919], [3.498, 0.201, 19.74], [7.671, 4.163, 18.224], [2.984, 7.477, 19.584], [6.229, 0.418, 22.106], [3.504, 3.913, 21.908], [0.976, 3.916, 22.103], [4.756, 7.416, 23.493], [7.547, 5.551, 20.356], [7.345, 9.167, 22.399], [2.091, 2.167, 22.391], [4.331, 5.938, 18.973], [5.903, 2.166, 23.919], [9.886, 8.977, 19.533], [10.039, 5.666, 20.049], [5.468, 2.598, 16.75], [4.756, 0.415, 23.491], [10.009, 3.915, 23.497], [6.586, 2.229, 18.399], [4.74, 2.587, 14.358], [0.978, 7.415, 22.105], [6.23, 7.417, 22.108], [9.174, 3.897, 19.857], [4.756, 3.915, 23.492], [5.903, 5.665, 23.92], [2.694, 3.405, 17.794], [8.779, 0.299, 16.469], [2.248, 5.622, 20.258], [7.343, 2.167, 22.398], [3.462, 2.164, 23.861], [3.464, 5.667, 23.863], [0.656, 5.664, 23.918], [10.009, 7.415, 23.497], [7.242, 4.414, 15.302], [2.985, 9.258, 16.474], [3.506, 7.411, 21.906], [7.46, 9.32, 20.261], [7.315, 7.455, 14.81], [8.754, 3.914, 21.915], [7.344, 5.666, 22.4], [5.903, 9.168, 23.919], [9.117, 0.28, 19.815], [6.938, 7.327, 18.604], [0.997, 4.026, 14.252], [3.739, 3.329, 15.999], [9.389, 5.927, 15.039], [7.737, 5.746, 14.183], [4.167, 5.233, 15.75], [10.196, 0.728, 17.831], [5.326, 0.748, 19.048], [9.942, 9.354, 15.628], [7.708, 2.231, 20.181], [6.229, 5.482, 18.899], [3.178, 7.692, 15.309], [9.053, 7.663, 16.05], [2.96, 0.052, 14.993], [2.776, 3.364, 11.784], [4.937, 0.928, 12.505], [6.678, 2.463, 14.864], [4.54, 8.85, 19.426], [10.289, 3.644, 18.104], [7.708, 0.431, 18.263], [3.254, 1.262, 13.491], [2.272, 7.982, 17.88], [7.133, 0.422, 14.956], [6.175, 9.144, 15.075]]}, "structure_after_r2SCAN": {"cell_angstrom": [10.5, 10.5, 29.0], "elements": "O O O Si O O Si O O Si Si Si O O Si Si O Si O Si O Si Si Si O O Si O Si O O O Si Si O O Si O O Si O O Si O O O O O O O O O O Si O Si Si O O Si O O O O O O O O Si O O O O Hf Hf O O O O O O O O Hf Hf O O Hf O O O Hf O O O O Hf Hf O O O O Hf O Hf O O O Hf O Hf Hf O O O O O Hf Hf Hf O O O Hf Hf O O Hf O Hf O O O Hf O Hf O O O O Hf O Hf O Ga Sn O Ga O O O O O Sn O Sn O O O Sn O O O Sn O O Sn", "tags": "01101111001111000100001000001101110101111011110100001100111001111000101021211221222121121211111111222211122221221211122112212211122222112112221111111111111111111111111", "positions_angstrom": [[9.99, 1.163, 5.277], [6.81, 1.21, 10.783], [4.923, 8.965, 13.361], [6.334, 0.602, 7.067], [10.211, 8.15, 9.214], [7.648, 5.325, 12.285], [7.092, 3.764, 11.766], [0.485, 9.236, 11.384], [8.33, 4.993, 7.77], [7.31, 4.896, 9.034], [0.025, 1.717, 9.163], [4.219, 8.722, 9.723], [8.415, 9.604, 10.477], [0.618, 2.791, 10.175], [10.016, 8.405, 7.658], [2.273, 7.023, 6.887], [2.165, 5.665, 5.989], [7.638, 6.702, 11.309], [5.89, 4.426, 8.353], [10.462, 2.546, 6.066], [2.137, 4.033, 8.058], [7.879, 7.685, 5.844], [3.269, 6.282, 14.579], [8.198, 4.75, 6.153], [9.816, 9.944, 7.157], [5.176, 10.099, 6.515], [4.969, 8.501, 6.737], [7.59, 0.715, 6.048], [4.154, 3.546, 10.878], [7.24, 6.321, 9.801], [8.616, 7.689, 7.281], [1.888, 5.611, 14.135], [1.2, 3.811, 11.254], [9.694, 8.624, 10.657], [2.608, 6.528, 8.412], [7.692, 3.844, 10.241], [9.007, 10.452, 5.832], [0.242, 3.895, 12.495], [3.855, 4.762, 9.886], [7.801, 0.429, 9.78], [2.274, 0.557, 11.763], [3.49, 7.952, 6.292], [4.933, 7.64, 12.431], [9.095, 7.347, 11.471], [8.981, 1.454, 9.493], [4.43, 2.131, 10.138], [8.546, 9.016, 5.08], [7.505, 2.831, 12.979], [6.987, 0.029, 8.432], [0.841, 7.789, 6.936], [8.214, 6.169, 5.31], [1.482, 3.083, 5.706], [4.259, 7.657, 10.956], [5.217, 0.928, 10.927], [6.249, 7.796, 5.999], [5.566, 3.624, 6.954], [2.46, 5.15, 9.192], [6.522, 7.54, 12.049], [0.906, 0.399, 9.403], [2.477, 4.132, 6.474], [10.492, 2.224, 7.649], [5.484, 3.958, 11.696], [5.032, 10.021, 10.198], [2.666, 9.194, 9.719], [4.349, 6.4, 13.295], [5.664, 2.043, 7.267], [4.088, 3.887, 6.326], [4.992, 8.235, 8.326], [1.652, 10.121, 10.626], [6.736, 4.058, 5.906], [1.377, 5.187, 10.387], [9.41, 3.754, 5.723], [3.348, 0.428, 21.729], [0.943, 2.088, 18.275], [1.935, 5.685, 22.214], [2.157, 2.752, 14.601], [2.061, 9.247, 20.159], [8.556, 2.186, 23.694], [8.558, 9.182, 23.695], [4.899, 9.352, 16.561], [0.82, 0.436, 21.929], [6.071, 3.937, 21.929], [0.498, 9.186, 23.741], [8.764, 7.275, 19.509], [9.852, 0.435, 23.321], [7.984, 2.345, 16.278], [5.189, 3.668, 19.179], [1.936, 9.185, 22.214], [10.187, 3.47, 15.308], [8.557, 5.687, 23.696], [2.36, 0.47, 17.838], [3.254, 4.11, 19.525], [2.358, 2.191, 19.944], [10.188, 2.052, 19.902], [9.099, 6.512, 17.449], [7.494, 9.108, 16.6], [6.164, 9.323, 18.407], [8.965, 4.414, 16.421], [8.599, 7.43, 21.736], [3.306, 9.183, 23.687], [8.6, 0.43, 21.738], [0.497, 2.186, 23.742], [3.344, 0.22, 19.576], [7.538, 4.187, 18.068], [2.83, 7.503, 19.39], [6.072, 0.438, 21.928], [3.346, 3.932, 21.731], [0.818, 3.935, 21.926], [4.599, 7.435, 23.316], [7.377, 5.587, 20.176], [7.188, 9.186, 22.222], [1.934, 2.186, 22.213], [4.194, 5.958, 18.83], [5.745, 2.185, 23.742], [9.733, 9.013, 19.362], [9.865, 5.71, 19.886], [5.33, 2.626, 16.604], [4.599, 0.434, 23.314], [9.852, 3.934, 23.32], [6.426, 2.244, 18.277], [4.626, 2.751, 14.207], [0.821, 7.434, 21.928], [6.072, 7.437, 21.93], [9.032, 3.935, 19.706], [4.599, 3.935, 23.315], [5.746, 5.685, 23.743], [2.558, 3.441, 17.646], [8.652, 0.362, 16.304], [2.1, 5.645, 20.074], [7.186, 2.186, 22.22], [3.304, 2.183, 23.684], [3.306, 5.686, 23.686], [0.499, 5.684, 23.74], [9.851, 7.434, 23.32], [7.081, 4.497, 15.227], [2.869, 9.324, 16.323], [3.348, 7.431, 21.729], [7.313, 9.332, 20.083], [7.202, 7.527, 14.676], [8.596, 3.934, 21.738], [7.187, 5.686, 22.222], [5.746, 9.187, 23.742], [8.972, 0.315, 19.646], [6.778, 7.353, 18.408], [0.891, 4.112, 14.163], [3.619, 3.414, 15.879], [9.276, 5.987, 14.892], [7.59, 5.809, 14.11], [3.999, 5.332, 15.706], [10.062, 0.768, 17.667], [5.179, 0.775, 18.898], [9.805, 9.419, 15.432], [7.565, 2.251, 20.018], [6.086, 5.51, 18.696], [3.045, 7.775, 15.118], [8.949, 7.728, 15.898], [2.889, 0.146, 14.862], [2.762, 3.35, 11.765], [4.874, 0.98, 12.472], [6.545, 2.534, 14.76], [4.383, 8.883, 19.232], [10.163, 3.698, 17.967], [7.567, 0.475, 18.088], [3.164, 1.384, 13.38], [2.136, 8.012, 17.682], [6.969, 0.484, 14.835], [6.063, 9.202, 14.94]]}, "run_times": ["melt and quench of 2 cells with the learned potential PET-MAD, 64 runs (167 atoms): 2,105 to 6,058 s each on 4 vCPUs (AMD EPYC, Intel Xeon).", "r²SCAN relaxation, 128 runs (167 atoms): 113 to 1,350 s each on 16 vCPUs (AMD EPYC, Intel Xeon).", "HSE06 single point, 4 runs (167 atoms): 551 to 1,048 s each on 16 vCPUs (Intel Xeon)."]}